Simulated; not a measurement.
{"property": "capture of carriers at a defect's level", "host": "monoclinic HfO₂", "formula": "HfO2", "space_group": "P2_1/c", "defect": "In on a site of Hf next to Sr on a site of Hf", "symbol": "In_Hf–Sr_Hf", "level": "(-2/-3)", "series": ["Capture at the levels of In_Hf–Sr_Hf in monoclinic HfO₂", "Capture at the (-2/-3) level of In_Hf in monoclinic HfO₂, alone and with a neighbouring defect", "Capture at the (-2/-3) level of Sr_Hf in monoclinic HfO₂, alone and with a neighbouring defect"], "method": "Every value is calculated by DFT, and not measured, in our plane-wave PAW DFT code. Each is under its method's name: the screened hybrid HSE06; DD-r²SCAN, which is r²SCAN with a share of 1/ε∞ = 0.22 of unscreened exact exchange; the middle-range hybrid HISS; or plain r²SCAN, whose gap is too narrow. The cell has 144 sites, on r²SCAN's lattice, with one mean-value k-point and smooth cutoffs centred on 510 eV (HSE06 and HISS) and 540 eV (DD-r²SCAN and r²SCAN). Each charge's start came from a search of many sites, shapes and spins in r²SCAN and HSE06, on an earlier build. HSE06 relaxed those starts. To find two states that a downhill path joins, one charge's structure is then given the other charge and relaxed. Each method relaxed both states at those spins, and followed each along the line through the minima, with closed shells kept unpolarised. Lower electronic states were searched for at both minima's structures, and not at the other points. The points take a looser SCF tolerance than the default, which moved a test's energy by under 0.2 meV. Where the carrier leaves its orbital on the defect, the difference of the two curves is extended as a straight line. Levels have Kumagai and Oba's correction (Phys. Rev. B 89, 195205), and count from that method's own band edges. The ions beyond the cell are added, as a second vibration that a point charge displaces, to the relaxation energies, Huang–Rhys factors, light, barriers and cross-sections. Cross-sections follow Alkauskas, Yan and Van de Walle (Phys. Rev. B 90, 075202), on each method's anharmonic curves. All take HSE06's electron–phonon coupling with the bands within 26 meV of the edge, uncorrected for the cell's charge, and a point charge's Sommerfeld factor at HSE06's harmonic mean mass. That analysis is by our own code. There is no spin–orbit coupling, dispersion term, vibrational entropy or narrowing of the gap by vibrations.", "lab_check": {"result": "This kind missed most of the marks that were set before it was compared with measurements. Only its levels passed. The figures are HSE06's, mostly for Si, Ge and GaN, and no gate oxide or silicon nitride was checked.", "levels": "Passed in HSE06 and DD-r²SCAN, and missed in the other two. 55 of 57 were found, and missed by 0.13 eV on average (10% of the gap), and by up to 0.67. DD-r²SCAN's missed by 0.13, HISS's by 0.18 and r²SCAN's by 0.28. Differences within a host missed by 0.14 eV, which is 90% of their mean size, though those over 0.2 eV had the right sign in 93% of pairs. The only three in oxides (Ga₂O₃ and ZnO) were all about 0.4 eV too shallow (34 to 71% of their depth). HSE06's gaps of GaN and AlN are 8% too narrow, and the other hybrids' 5 to 16% too wide. Oxides' gaps may be further off.", "relaxation_energies": "Missed. 20 were too large by 0.17 eV on average (53% of the measured mean), as an offset and not a factor, and the other hybrids' were larger still. In GaN about 0.07 eV of that comes from how the measured ones are defined. Changes within a host were good to 28%, and those over 0.1 eV had the right sign in 96% of pairs. Ten phonon energies were 37% too low, largely as they leave out the ions beyond the cell.", "light": "Missed. All 16 energies were too low, by 0.45 eV on average (17%; DD-r²SCAN's missed by 12% and HISS's by 11%) and by up to 1.3 in ZnO, though changes over 0.2 eV within a host all had the right sign. Ten widths in GaN were within 11% on average, but their order was unreliable.", "cross_sections": "Missed badly. 30 of 44 got a value. The 16 that release under three times their relaxation energy were off by a median factor of 10, and by up to 10⁵. The other 14 were off by a median factor of about 6,000, and by up to 10¹⁰ or more, nearly all too low, as were all 7 at attractive centres.", "barriers": "Missed. The cross-sections' own had a value for only 11, which missed by 0.02 eV on average, or as much as their size. Of the 16 classical barriers on the curves, 8 were under 0.1 eV, and the rest were 0.12 to 2.3 eV. So a high barrier or a small cross-section here doesn't show that the real capture is slow."}, "known_error": "A random sample, of 69 levels of 25 defects, was repeated in HSE06 in a cell about twice as large, at one k-point. In gaps over 2 eV the levels moved by 0.3% of the gap on average, the relaxation energies by 1.5% of their mean and the barriers by 5% of theirs. In narrower gaps those were 1.3%, 7% and 27%, the last mostly in a few cases. Cross-sections typically moved under twofold, but at worst by over 10⁵ (in Ge). By the later, fuller set of those repeats, about one in nine distances between the minima, and one in seven Huang–Rhys factors, moved by 10% or more. Searching 26 crossings in all coordinates changed their barriers by about 20% of their mean, and lowered 5 by over 0.1 eV. In a small cell, VASP's HSE06 repeated 172 sums of the two relaxation energies to 0.3% of their mean in the wider gaps, and to 0.5% in the narrower. In one more it ended in another electronic state, and was 55% higher. A barrier that rests on an extended curve is rough. Searching 61 defects again, with three times the random moves, found a lower state at 7 of their 183 stable charges (4%).", "definitions": "Q is the mass-weighted distance along the straight line from the higher charge's minimum (x = 0) to the lower's (x = 1). A charge's relaxation energy is its energy at the other's structure above its own minimum. Its phonon energy is from the cell's curvature along Q about that minimum, and its Huang–Rhys factor counts the phonons in its relaxation. A barrier on the curves is the least classical energy at which the two states meet, with the carrier at its band's edge. Tunnelling or a crossing off the line can make a real activation energy far lower, and a repulsive centre's field adds to it. Marcus's is (released − λ)²/4λ, for the mean relaxation energy λ, where the two are within twofold. A capture is inverted if it releases more than the final charge's relaxation energy. Light's energies are vertical ones, between the level and that band's edge. They're given where they lie in the gap and both charges keep the carrier on the defect, and don't show that it glows. A width is at half height, for a Gaussian. It takes one vibration along the line for all those in the cell, and so is narrower than they would give wherever soft and stiff ones both take part. A cross-section is for direct capture by many phonons alone, into one final structure, and is the coefficient over √(3kT/m), with the density-of-states mass. It leaves out capture through excited or hydrogen-like states, other vibrations, Auger capture and light, so a real one can be far larger. The carrier is taken to be in its band, though many oxides trap holes by themselves. A host's atom between the sites, with an empty site beside it, has sometimes just swung aside by about 1 Å, with its bonds whole. A small v is a vacancy.", "notes_with_values_in_HSE06_unless_they_name_another_method": ["In this host HSE06 traps a hole with no defect, about 0.11 eV from its band's edge. So a defect binds one only by as much as its level is deeper than that.", "Some of these results are doubtful; see the notes after them."], "band_gap_eV": {"HSE06": 5.72, "DD-r²SCAN": 6.58, "HISS": 6.58, "r²SCAN": 4.59}, "level_above_valence_band_eV": {"HSE06": 1.75, "DD-r²SCAN": 2.21, "HISS": 2.23, "r²SCAN": 1.07}, "distance_between_the_minima_u½Å": {"HSE06": 3.47, "DD-r²SCAN": 3.44, "HISS": 3.38, "r²SCAN": 3.39}, "longest_move_of_an_atom_Å": {"HSE06": 0.25, "DD-r²SCAN": 0.24, "HISS": 0.24, "r²SCAN": 0.23}, "part_of_each_relaxation_energy_from_ions_beyond_the_cell_eV": 0.28, "states": [{"charge": -2, "net_spin_μB": 1, "structure_in_HSE06": "One In lies on a 7-fold site of Hf, with 7 O at 2.06 to 2.68 Å. One Sr lies on a 7-fold site of Hf, with 7 O at 2.27 to 2.52 Å. Those two atoms are 3.84 Å apart.", "relaxation_is_a_rough_one_from_an_extended_curve_in": "r²SCAN", "relaxation_energy_eV": {"HSE06": 1.24, "DD-r²SCAN": 1.31, "HISS": 1.4, "r²SCAN": 0.93}, "phonon_energy_meV": {"HSE06": 28, "DD-r²SCAN": 29, "HISS": 31, "r²SCAN": 25}, "Huang_Rhys_factor": {"HSE06": 37.0, "DD-r²SCAN": 39.0, "HISS": 40.0, "r²SCAN": 29.0}}, {"charge": -3, "net_spin_μB": 0, "structure_in_HSE06": "One In lies on a 7-fold site of Hf, with 6 O at 2.02 to 2.27 Å. One Sr lies on a 7-fold site of Hf, with 7 O at 2.27 to 2.48 Å. Those two atoms are 3.85 Å apart.", "relaxation_energy_eV": {"HSE06": 1.58, "DD-r²SCAN": 1.63, "HISS": 1.7, "r²SCAN": 1.4}, "phonon_energy_meV": {"HSE06": 29, "DD-r²SCAN": 30, "HISS": 31, "r²SCAN": 28}, "Huang_Rhys_factor": {"HSE06": 48.0, "DD-r²SCAN": 49.0, "HISS": 49.0, "r²SCAN": 44.0}}], "electron_capture": {"reaction": "In_Hf–Sr_Hf(-2) + e⁻ → In_Hf–Sr_Hf(-3)", "centre": "repulsive", "energy_released_eV": {"HSE06": 3.97, "DD-r²SCAN": 4.37, "HISS": 4.35, "r²SCAN": 3.52}, "Marcus's_barrier_eV": {"HSE06": 1.16, "DD-r²SCAN": 1.43, "HISS": 1.27, "r²SCAN": 1.18}, "emitted_light_eV": {"HSE06": 2.39, "DD-r²SCAN": 2.74, "HISS": 2.65, "r²SCAN": 2.12}, "its_width_at_0_K_eV": {"HSE06": 0.62, "DD-r²SCAN": 0.63, "HISS": 0.65, "r²SCAN": 0.58}, "absorbed_light_that_frees_the_carrier_eV": {"HSE06": 5.21, "DD-r²SCAN": 5.68, "HISS": 5.74}, "direct_multiphonon_cross_section_at_300_K_cm²": {"HSE06": "under 1e-24", "DD-r²SCAN": "under 1e-24", "HISS": "under 1e-24", "r²SCAN": "under 1e-24"}, "in_HSE06": {"coupling_eV_per_u½Å": 0.015, "coupling_taken_at": "In_Hf–Sr_Hf(-3)", "Sommerfeld_factor_at_300_K": 0.00016}}, "hole_capture": {"reaction": "In_Hf–Sr_Hf(-3) + h⁺ → In_Hf–Sr_Hf(-2)", "centre": "attractive", "energy_released_eV": {"HSE06": 1.75, "DD-r²SCAN": 2.21, "HISS": 2.23, "r²SCAN": 1.07}, "barrier_rests_on_an_extended_curve_in": "HSE06, DD-r²SCAN and r²SCAN", "barrier_on_the_curves_eV": {"HSE06": 0.08, "r²SCAN": 0.01}, "Marcus's_barrier_eV": {"HSE06": 0.02, "DD-r²SCAN": 0.09, "HISS": 0.08, "r²SCAN": 0.0}, "emitted_light_eV": {"HSE06": 0.51, "DD-r²SCAN": 0.9, "HISS": 0.83}, "its_width_at_0_K_eV": {"DD-r²SCAN": 0.5, "HISS": 0.52}, "absorbed_light_that_frees_the_carrier_eV": {"HSE06": 3.33, "DD-r²SCAN": 3.84, "HISS": 3.93, "r²SCAN": 2.47}, "doubts_on_the_cross_section": "An attractive centre often captures much faster through its hydrogen-like states. A value over 1.4e-14 cm² passes what s-wave scattering allows at 300 K, so it only shows that the capture is very fast.", "direct_multiphonon_cross_section_at_300_K_cm²": {"HSE06": 2.6e-15, "DD-r²SCAN": 1.1e-16, "HISS": 2.1e-16, "r²SCAN": 1.5e-14}, "its_range_among_the_hybrids_in_decades": 1.4, "in_HSE06": {"coupling_eV_per_u½Å": 0.0028, "coupling_taken_at": "In_Hf–Sr_Hf(-2)", "Sommerfeld_factor_at_300_K": 45.0, "coefficient_at_300_K_cm³_per_s": 1.7e-08, "cross_section_cm²": {"150 K": 3.3e-15, "450 K": 2.5e-15}, "its_activation_energy_near_300_K_eV": 0.0}}, "agreement_between_methods": {"the_level_lies": {"in the gap's lower half": "HSE06, DD-r²SCAN, HISS and r²SCAN"}, "the_lower_barrier_on_the_curves_is": {"the hole's": "HSE06, DD-r²SCAN, HISS and r²SCAN"}, "the_electron's_capture_is": {"inverted": "HSE06, DD-r²SCAN, HISS and r²SCAN"}, "the_hole's_capture_is": {"inverted": "HSE06, DD-r²SCAN, HISS and r²SCAN"}, "range_of_λ_among_the_hybrids_as_percent_of_its_mean": 9}, "atoms_in_HSE06": {"orbital_that_takes_the_carrier": "By Löwdin's projections at x = 0.5 and one k-point, which can make like atoms differ, it has 48% on O1 (mostly p) and 36% on O13 (mostly p), and 3% on the half of the atoms that is furthest from the defect.", "bonds_and_near_distances_that_change_most_Å_from_-2_to_-3": ["O1–O13 2.11 → 2.47", "O1–Hf2 2.932 → 3.148", "O1–Sr1 2.391 → 2.266", "Hf3–O13 2.137 → 2.023", "Hf1–O14 2.085 → 2.193", "Hf1–O1 2.067 → 1.973", "O3–In1 2.138 → 2.216"], "columns": "atom | place at x = 0, in Å from the defect's middle | move to x = 1, in Å | moments at x = 0 and 1, in μB | Bader charges likewise", "nearest_atoms": ["In1 | -1.38 -1.31 0.26 | 0.02 0.09 -0.09 | 0.00 0.00 | 2.03 2.02", "Sr1 | 1.38 1.31 -0.26 | 0.10 0.05 -0.01 | 0.03 0.00 | 1.60 1.58", "O1 | -0.81 0.44 -0.67 | 0.25 0.00 0.03 | 0.52 0.00 | -1.02 -1.34", "O2 | 0.51 -2.16 0.41 | -0.03 -0.04 0.03 | 0.00 0.00 | -1.36 -1.35", "O3 | -2.51 -2.75 1.36 | 0.02 0.02 -0.03 | 0.00 0.00 | -1.39 -1.39", "O4 | -2.07 -2.58 -1.32 | 0.01 -0.01 -0.01 | 0.00 0.00 | -1.39 -1.39", "O5 | -0.54 -0.42 2.07 | -0.04 -0.04 0.05 | 0.00 0.00 | -1.36 -1.36", "O6 | -2.99 0.00 1.15 | 0.00 0.01 -0.01 | 0.00 0.00 | -1.40 -1.41", "O7 | 0.32 3.20 0.45 | 0.02 0.03 0.00 | 0.00 0.00 | -1.35 -1.34", "O8 | 2.33 -0.14 1.27 | 0.00 -0.01 0.01 | 0.00 0.00 | -1.40 -1.40", "O9 | 0.72 2.13 -2.41 | 0.01 0.01 -0.01 | 0.00 0.00 | -1.35 -1.35", "O10 | 2.74 -0.22 -1.55 | 0.03 -0.01 -0.01 | 0.00 0.00 | -1.40 -1.40", "O11 | 2.73 2.59 1.43 | 0.03 0.02 0.02 | 0.00 0.00 | -1.40 -1.41", "O12 | 3.19 2.65 -1.38 | 0.05 0.03 -0.02 | 0.00 0.00 | -1.41 -1.41", "O13 | -2.64 0.06 -1.66 | -0.13 -0.04 -0.02 | 0.40 0.00 | -1.14 -1.39", "Hf1 | -0.96 1.09 -2.63 | 0.00 -0.07 0.14 | 0.00 0.00 | 2.73 2.73", "Hf2 | -3.53 1.48 -0.29 | -0.01 -0.05 -0.04 | 0.00 0.00 | 2.77 2.77", "Hf3 | -3.16 -1.57 -2.94 | -0.02 0.05 0.01 | 0.01 0.00 | 2.76 2.75", "O14 | -1.63 2.55 -3.96 | 0.00 -0.01 0.03 | 0.00 0.00 | -1.41 -1.41"]}, "curves_in_HSE06": {"columns": "x | Q in u½Å | the cell's energy in eV above its own minimum, of In_Hf–Sr_Hf(-2) | of In_Hf–Sr_Hf(-3). Brackets mark a point that the curve leaves out, as one charge's electrons are changing their state there or before it, and a dash one that wasn't obtained.", "points": ["-1.35 | -4.68 | 2.625 | (7.726)", "-1.03 | -3.56 | 1.425 | 5.816", "-0.70 | -2.42 | 0.622 | 3.991", "-0.36 | -1.26 | 0.158 | 2.491", "0.00 | 0.00 | 0.000 | 1.301", "0.25 | 0.87 | 0.068 | 0.717", "0.50 | 1.73 | 0.262 | 0.313", "0.75 | 2.60 | 0.564 | 0.077", "1.00 | 3.47 | 0.953 | 0.000", "1.34 | 4.63 | (1.334) | 0.135", "1.71 | 5.93 | – | 0.594", "2.10 | 7.27 | – | 1.395", "2.51 | 8.69 | – | 2.598"]}, "host_crystal": {"primitive_cell_Å": ["5.1136 0.0000 -0.0068", "0.0000 5.1816 0.0000", "-0.8647 0.0000 5.2237"], "supercell_matrix": [[-1, 2, -1], [1, 2, 1], [2, -1, -1]], "nearest_image_Å": 12.4, "means_over_directions_in_r²SCAN": {"optical_permittivity": 4.55, "static_permittivity": 17.6, "mean_longitudinal_optical_phonon_meV": 83}, "masses_of_one_band_and_valley_in_HSE06": {"electron": {"density_of_states": 1.6, "harmonic_mean": 1.3}, "hole": {"density_of_states": 3.1, "harmonic_mean": 2.7}}}, "notes_on_the_results": {"notes_with_values_in_HSE06_unless_they_name_another_method": ["In_Hf–Sr_Hf(-2) is never the lowest charge (a negative U), by at least 0.01 eV: -1 and -3 are equal at 1.71 eV from the valence band's edge.", "This In_Hf–Sr_Hf(-3) lies 0.05 eV above the lowest that was found at that charge. The level between the two charges' lowest states is at 1.70 eV from the valence band's edge.", "In the search for starts this pair at -3 lay above its separated parts at every Fermi level, so there it isn't bound, and would last only while they can't move."]}, "run_times": ["HSE06 relaxation and search for lower electronic states in our DFT code, 3 runs (144 atoms): 32 to 38 s each on one H100.", "HSE06 in our DFT code: both charges' relaxations, the points of both curves, and the searches for lower electronic states (144 atoms): 224 s on one H100.", "HSE06 relaxation of the perfect supercell, and band edges in the primitive cell, in our DFT code (144 atoms): 19 s on one H200.", "HSE06 electron–phonon couplings with the band edges in our DFT code (144 atoms): 177 s on one H100.", "DD-r²SCAN in our DFT code: both charges' relaxations, the points of both curves, and the searches for lower electronic states (144 atoms): 279 s on one H100.", "DD-r²SCAN relaxation of the perfect supercell, and band edges in the primitive cell, in our DFT code (144 atoms): 17 s on one H200.", "HISS in our DFT code: both charges' relaxations, the points of both curves, and the searches for lower electronic states (144 atoms): 336 s on one H100.", "HISS relaxation of the perfect supercell, and band edges in the primitive cell, in our DFT code (144 atoms): 49 s on one H200.", "r²SCAN in our DFT code: both charges' relaxations, the points of both curves, and the searches for lower electronic states (144 atoms): 1,462 s on 32 vCPUs (AMD EPYC 9755).", "r²SCAN relaxation of the perfect supercell, and band edges in the primitive cell, in our DFT code (144 atoms): 20 s on 32 vCPUs (AMD EPYC)."]}